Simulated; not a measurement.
{"formula": "BiMn7O12", "space_group": "C2/m", "property": "magnetic ground state among collinear orders", "method": {"name": "r²SCAN+U (U = 1.7 eV on Mn)", "program": "dft", "known_error": "On oxides and halides with a U in our tests, it told rightly whether a magnet has a net moment or is an antiferromagnet in 158 of 184, missed measured ordered moments by 0.3 μB on average, and gave an order to 10 of 11 that really have none. Its competing phases and elements may have used one too. Put on one zero, their energies agreed within 0.13 meV per atom in nine of ten, but about one magnetic run in fifty ended in another state."}, "notes": ["The moments are spins alone, and a site's is that within a sphere whose radius is about 0.4 of its atom's shortest bond.", "A label such as Mn1 counts that element's sites, in the structure's order.", "The values with spin–orbit coupling rest on a further run, with no atom moved and the spins started along c. All the others leave it out.", "The polarisation is averaged over about 0.1 eV."], "caution": "Some of these results are doubtful; see the notes after them.", "structure": {"cell": {"a": 10.543, "b": 7.459, "c": 7.512, "beta": 134.97}, "sites": [["Bi", "2a", 0, 0, 0], ["Mn", "2b", 0, 0.5, 0], ["Mn", "2c", 0, 0, 0.5], ["Mn", "2d", 0, 0.5, 0.5], ["Mn", "4e", 0.25, 0.25, 0], ["Mn", "4f", 0.25, 0.25, 0.5], ["O", "4i", 0.306, 0, 0.135], ["O", "4i", 0.3114, 0, 0.49], ["O", "8j", 0.0035, 0.1755, 0.313], ["O", "8j", 0.1751, 0.3095, 0.1664]], "relaxed_in": "r²SCAN+U (U = 1.7 eV on Mn)", "starting_structure": "a calculated one from the Materials Project"}, "values": {"magnetic_order": "ferromagnetic", "kind_of_order_is_decided_in_this_method": false, "net_moment_μB_per_formula_unit": 28.0, "magnetisation_T": 1.56, "site_moments_μB": {"Mn1": 3.45, "Mn2": 3.48, "Mn3": 3.48, "Mn4": 3.4, "Mn5": 3.53, "O1": -0.03, "O3": -0.03}, "spin_polarisation_at_fermi_level_percent": 100, "whole_band_gap_of_the_insulating_spin_eV": 3.98, "with_spin_orbit": {"sizes_of_spin_moments_μB": {"Mn": {"from": 3.39, "to": 3.53}}, "net_spin_moment_μB_per_formula_unit": 27.98}, "without_it_on_the_same_k_points": {"sizes_of_spin_moments_μB": {"Mn": {"from": 3.4, "to": 3.53}}, "net_spin_moment_μB_per_formula_unit": 28.0}, "list_of_orders": [{"order": "parallel spins", "energy_meV_per_magnetic_atom": 0}, {"order": "spins opposed in all of the Mn1–Mn4 pairs at 3.23 Å, none of the Mn2–Mn5 pairs at 3.23 Å and none of the Mn3–Mn5 pairs at 3.23 Å", "energy_meV_per_magnetic_atom": 19.1}, {"order": "spins opposed in none of the Mn1–Mn4 pairs at 3.23 Å, none of the Mn2–Mn5 pairs at 3.23 Å and all of the Mn3–Mn5 pairs at 3.23 Å", "energy_meV_per_magnetic_atom": 19.8}]}, "ground_state": {"method": "r²SCAN+U", "program": "dft", "energy_above_hull_meV_per_atom": 34}, "notes_on_the_results": {"notes": ["By their coarse meshes of k-points, the list's energies can be several meV off.", "This is the lowest state found from 40 collinear starts. The list's distances and energies, per Mn, are from rougher runs with fewer k-points, on the structure relaxed from parallel spins. The list leaves out further states, from +23 up.", "The electrons with a U may settle in several states, and this is the lowest that a search found in this cell.", "It is a half-metal, with its gap in the minority spin.", "The crystal comes out as a metal with its U, which suits insulators: a U favours moments, and an order of charges or orbitals that would open a gap can be missed."]}}